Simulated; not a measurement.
{"formula": "Cu2V2O7", "space_group": "C2/c", "property": "surface energy and band edges", "of": {"face": "(0 0 1)", "termination": "Cu, with O at 0.84 Å beneath it as cut"}, "method": {"name": "r²SCAN on a slab, with HSE06 for the band edges that are marked so", "program": "dft", "known_error": "Magnets with a gap are untested, and on ten faces of other crystals ionisation energies were on average 0.8 eV too low in r²SCAN and 0.4 eV off in HSE06, and up to 1.7 and 1.1 too low."}, "notes": ["The slab was started in the crystal's magnetic order, and no other was tried at the face.", "The band edges are the crystal's own, and leave out the face's states in the gap.", "The moments are sizes, for each element's outermost atoms, however deep those lie. Each is within a sphere whose radius is about 0.4 of its atom's shortest bond, so a change in that bond at the face changes the value by that alone.", "The cut breaks 13.0 Cu–O (1.92 to 1.95 Å) bonds per nm², for the two new faces together.", "The slab's atoms weren't shaken in DFT, so any distortion that orders the orbitals at the face may have been missed. In our tests with a U on six faces whose ions have a choice of orbitals, shaking lowered two surface energies, by 12 and 23%.", "The slab is bare and stoichiometric. A learned potential (PET-OMat) chose its cut and starting positions, from which r²SCAN relaxed it, with its middle held. A reconstruction may have been missed.", "The remaining notes are on the crystal's structure and ground state.", "r²SCAN can choose the wrong magnetic order, or give one to a crystal that really has none."], "caution": "The crystal's structure or ground state is in some doubt; see the notes after the results.", "values": {"surface_energy_J_per_m2": 0.65, "ionisation_energy_eV": 6.97, "electron_affinity_eV": 5.61, "ionisation_energy_hse06_eV": 8.08, "electron_affinity_hse06_eV": 4.5, "gap_at_face_eV": 1.01, "empty_surface_states_below_conduction_bottom_eV": 0.36, "tensile_surface_stress_averaged_over_directions_N_per_m": -1.2, "outer_atoms_move_out_from_slab_middle_A": {"Cu": -0.89}, "moment_within_spheres_of_topmost_atoms_μB": {"Cu": 0.58}, "their_moment_within_spheres_in_the_crystal_μB": {"Cu": 0.66}}, "structure": {"cell": {"a": 7.75, "b": 7.951, "c": 10.087, "beta": 109.85}, "sites": [["Cu", "8f", 0.1888, 0.0714, 0.4856], ["V", "8f", 0.2211, 0.2799, 0.7861], ["O", "4e", 0, 0.6304, 0.25], ["O", "8f", 0.1236, 0.0899, 0.1026], ["O", "8f", 0.2261, 0.0955, 0.8633], ["O", "8f", 0.2396, 0.2511, 0.3731]], "relaxed_in": "r²SCAN", "starting_structure": "a measured one from the Crystallography Open Database", "slab": {"atoms": 66, "thickness_A": 28.5, "surface_cell": {"a": 5.55, "b": 5.55, "gamma": 91.5}}}, "ground_state": {"method": "r²SCAN", "program": "dft", "energy_above_hull_meV_per_atom": 0, "magnetic_order": "antiferromagnetic"}, "notes_on_the_results": {"notes": ["The remaining notes are on the crystal's structure and ground state.", "Without a U, the gap in r²SCAN of a compound with moments on an open d shell can be several times too narrow."]}, "run_times": {"this_property": ["The learned potential PET-OMat, first guess at the structure, which DFT may not use (22 atoms): 9 s on 4 vCPUs (Intel Xeon).", "The learned potential PET-OMat, screening and relaxations of candidate slabs, 3 runs (at most 96 atoms): from 98 s (1 face) to 9.7 min (14 faces) on 16 vCPUs, summing to 13 min.", "r²SCAN relaxation in a fixed cell, 6 runs (spin-polarised, cell with vacuum): from 1.8 min (44 atoms, 6 k-points, 4 steps) to 2.6 h (132 atoms, 6 k-points, 7 steps) on 16 vCPUs (AMD EPYC), summing to 3.3 h.", "r²SCAN single point, 11 runs (spin-polarised): from 22 s (22 atoms, 48 k-points) to 8.4 min (88 atoms, 12 k-points, cell with vacuum) on 16 vCPUs, summing to 33 min.", "r²SCAN single point (132 atoms, 12 k-points, spin-polarised, cell with vacuum): 13 min on 32 vCPUs (AMD EPYC).", "r²SCAN single point with band energies (132 atoms, 12 k-points, bands at 17 k-points, spin-polarised, cell with vacuum): 38 min on 32 vCPUs (AMD EPYC).", "r²SCAN single point with band energies (22 atoms, 30 k-points, bands at 1 k-point, spin-polarised): 67 s on 4 vCPUs (AMD EPYC).", "r²SCAN single point with band energies, 2 runs (66 atoms, spin-polarised, cell with vacuum): 10 min (18 k-points, bands at 22 k-points) and 17 min (16 k-points, bands at 38 k-points) on 16 vCPUs (AMD EPYC).", "HSE06 single point with band energies (22 atoms, 30 k-points, bands at 3 k-points, spin-polarised): 5.2 min on 16 vCPUs (AMD EPYC).", "HSE06 single point (88 atoms, 6 k-points, spin-polarised, cell with vacuum): 2.7 h on 32 vCPUs (AMD EPYC).", "HSE06 single point, 2 runs (44 atoms, spin-polarised, cell with vacuum): 44 min (9 k-points) and 48 min (6 k-points) on 16 vCPUs (AMD EPYC).", "Together these used 213 vCPU-hours.", "These runs were for 3 cuts of its faces together."]}}